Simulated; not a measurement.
{"formula": "C8H12N12", "space_group": "P2_1/c", "property": "orbital make-up of the electronic states", "method": {"name": "r²SCAN+rVV10, with Löwdin's projections of the states", "program": "our DFT code", "known_error": "In our tests on 61 crystals, our DFT code and VASP agreed within 0.05 eV on a centre and 1 point on a share nine times in ten, but another choice of orbitals often changes a share by 10 to 60% of itself, and typically moves a centre by 0.1 eV, or by 0.3 for an early metal's d and 0.7 for a metal's p."}, "notes": ["Our DFT code projects the states on free atoms' orbitals, made orthogonal by Löwdin's method, and our own script averages over energy, so counts and shares are approximate.", "A shell's centre is the mean energy of the middle 80% of its filled states, over all its element's atoms, and its marks are the means around their 10% and 90% points. Its count includes its share of the bonds, so a formally empty shell has one too.", "What a shell has below the lowest energy that is counted, as in the 2s bands of N, O and F, is left out, so its count can be short.", "Energies are from the valence-band top, and states are counted down to −12 eV. A shell may have gaps between its marks, so its centre is a mean and needn't be a level. Weight in a distant band can pull a mark far out, and the centre too.", "The shares of the highest filled and the lowest empty state are means over any states that are degenerate with them. Those within 0.3 eV can differ, since a flatter band nearby can outweigh that state.", "The rest of the states lies in shells that aren't named, such as most elements' outer s, or in no orbital, as between the atoms.", "The remaining notes are on the crystal's structure and ground state.", "In a crystal of molecules, the gap in r²SCAN+rVV10 was typically 35 to 45% narrower than by G₀W₀ in our tests."], "structure": {"cell": {"a": 8.57, "b": 7.904, "c": 9.912, "beta": 115.56}, "sites": [["C", "4e", 0.0546, 0.1762, 0.428], ["C", "4e", 0.3, 0.6172, 0.7449], ["C", "4e", 0.3235, 0.7312, 0.8718], ["C", "4e", 0.4514, 0.5282, 0.7438], ["H", "4e", 0.2402, 0.6903, 0.9237], ["H", "4e", 0.2849, 0.6396, 0.3322], ["H", "4e", 0.4127, 0.0544, 0.1468], ["H", "4e", 0.4576, 0.7316, 0.955], ["H", "4e", 0.4535, 0.1201, 0.7573], ["H", "4e", 0.5163, 0.0438, 0.3474], ["N", "4e", 0.0137, 0.6725, 0.6335], ["N", "4e", 0.0352, 0.5716, 0.0208], ["N", "4e", 0.0944, 0.0964, 0.8231], ["N", "4e", 0.1546, 0.5883, 0.6314], ["N", "4e", 0.2061, 0.1596, 0.4217], ["N", "4e", 0.226, 0.2001, 0.8568]], "relaxed_in": "r²SCAN+rVV10", "starting_structure": "a measured one from the Crystallography Open Database"}, "values": {"filled_shells": {"C 2p": {"electrons_per_atom": 2.7, "centre_eV": -4.41, "lower_mark_eV": -8.3, "upper_mark_eV": -1.7}, "H 1s": {"electrons_per_atom": 0.6, "centre_eV": -4.17, "lower_mark_eV": -7.3, "upper_mark_eV": -2.5}, "N 2p": {"electrons_per_atom": 3.2, "centre_eV": -4.09, "lower_mark_eV": -10.0, "upper_mark_eV": -0.6}}, "shares_within_0.3_eV_of_the_valence_band_top_percent": {"N 2p": 73, "C 2p": 11, "the rest": 16}, "shares_within_0.3_eV_of_the_conduction_band_bottom_percent": {"N 2p": 94, "C 2p": 3, "the rest": 3}, "shares_of_the_highest_filled_state_percent": {"N 2p": 76, "C 2p": 5, "the rest": 19}, "shares_of_the_lowest_empty_state_percent": {"N 2p": 93, "C 2p": 3, "the rest": 3}}, "ground_state": {"method": "r²SCAN+rVV10", "program": "our DFT code", "energy_above_hull_meV_per_atom": 395, "magnetic_order": "none"}, "notes_on_the_results": {"notes": ["The remaining notes are on the crystal's structure and ground state.", "Its volume ends 5% smaller than in the measured structure from which it began. The calculation leaves out thermal and zero-point expansion."]}, "run_times": {"this_property": ["Our DFT code, r²SCAN+rVV10 single point with density of states (64 atoms, 48 k-points, 7×7×7 k-mesh for the density of states): 90 s on 16 vCPUs (AMD EPYC)."]}}